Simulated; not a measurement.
{"material": "amorphous SiO₂/largely crystalline HfO₂ with an oxide layer of 50% Mo and 50% Yb", "family": "dipole layers between amorphous silica and largely crystalline hafnia", "design": {"dopant": "Yb", "codopant": "Mo", "share": 50}, "added_cations_1e14_per_cm2": {"Mo": 3.63, "Yb": 3.63}, "method": "Learned potentials made this structure. NEP89 quenched the two films, and PET-MAD relaxed them, and then, with every mass set to 25 u, melted the middle of the stack at 5000 K, held it at 3200 K for 4.5 ps, cooled it to 1400 K in 9 ps and then to 100 K, and relaxed it. r²SCAN in VASP at 420 eV (PAW, Γ point, dipole correction) then relaxed it for up to 12 steps, towards 0.12 eV/Å. Atoms tagged 0 stayed where the potentials put them, and those tagged 2 moved as one body. A threshold shift is the vacuum step of a blank, which is the same stack with a layer of HfO₂, less this stack's. The learned potential is poor for open 4f shells, so it melted Lu in place of Yb, and only the DFT relaxation tells the two apart. There Yb is trivalent, with its 4f electrons held in the core, so their levels are left out of the gap. Our DFT code has no PAW file of Eu, Gd or Yb with 4f in the core, so VASP calculated these cells. The undoped ones are our DFT code's.", "check_against_measurements": "This method missed its check: for six elements, differences between mean shifts were 0.32 V off, where 0.25 was allowed and predicting no change gives 0.44. That supports a large change's direction, and not its size. The other quantities are unchecked. No measured shift was compared for Mo. No measured shift was compared for Yb.", "limits": "There is no silicon channel, gate metal or fixed charge, and the layer was put at the interface by hand. The potentials have no explicit long-range electrostatics. PET-MAD's energies favour large dipoles more than r²SCAN's do, so it probably exaggerates differences between layers. The slab's free faces can set its gap. The melt's height is fixed by an assumed volume for each oxide, which the added thickness mostly repeats.", "note": "This is one small glass. Its step scatters from glass to glass by 0.6 to 1.2 V, depending on the layer, so only the mean of many is a prediction. A state's shares are of its weight inside VASP's PAW spheres, and another division would give other shares.", "zero_of_the_shifts": "The blank only adds HfO₂ to HfO₂, which should shift nothing, yet its vacuum step lies 0.26 ± 0.05 V from that of the stack with no layer, for an unknown cause. So the zero of these shifts is unsure by about that much, and those from the blank were mostly more negative than the measured ones. This layer's mean shift is negative from the blank and positive from the stack with no layer, so the calculation doesn't show which way it moves a threshold.", "threshold_shift_of_all_cells_V": {"mean": -0.118, "standard_error": 0.078, "cells": 128, "mean_from_the_stack_with_no_layer": 0.147}, "r2SCAN": {"vacuum_step_hafnia_less_silica_eV": -2.191, "slab_gap_eV": 1.798, "highest_filled_state_shares": {"O": 0.97, "Si": 0.01, "Hf": 0.0, "Yb": 0.02, "Mo": 0.0}, "lowest_empty_state_shares": {"O": 0.26, "Si": 0.01, "Hf": 0.01, "Yb": 0.01, "Mo": 0.71}, "threshold_shift_V": 0.415, "largest_force_left_eV_per_angstrom": 0.523, "dopants": {"Mo": {"effective_coordination_number": 4.12, "oxygen_bond_angstrom": 1.807, "share_of_its_oxygens_on_Si": 0.35, "share_of_its_oxygens_on_Hf": 0.24}, "Yb": {"effective_coordination_number": 5.05, "oxygen_bond_angstrom": 2.19, "share_of_its_oxygens_on_Si": 0.33, "share_of_its_oxygens_on_Hf": 0.39}}, "Si_O_Si_bridges": 43, "oxygens_on_one_Si": 11, "O_O_bonds": 0}, "structure_from_the_learned_potentials": {"cell_angstrom": [10.5, 10.5, 30.0], "elements": "O O Si O Si Si Si O O O O Si O O O O O O O Si O Si O Si O Si Si O O Si O Si O O O O O Si O O Si O Si Si O O Si O O O O Si Si O O O Si O Si O O O O O O O O Si O Si Si O O O O O Hf O O Hf Hf Hf O O Hf O O O O O Hf O O Hf Hf Hf Hf O O O O O Hf O Hf O O O Hf O O O O O O O Hf Hf Hf Hf Hf O Hf Hf O O O O O O Hf O O Hf O O O Hf O O Hf O O O O Yb O O O O Yb O O O Mo O Mo O Mo Mo O O O Yb O O O O O Yb", "tags": "10101110010010010110101010010010010000111011101000000100111001110110001011212111111121122221121212111121122121122222111111212111111121111221111111111111111111111111111111", "positions_angstrom": [[3.533, 1.249, 9.889], [4.858, 1.587, 7.521], [4.916, 6.923, 9.506], [4.294, 5.002, 6.6], [10.112, 1.149, 10.727], [2.661, 1.422, 11.253], [4.224, 7.78, 14.736], [9.667, 4.363, 6.004], [8.791, 8.791, 8.147], [1.155, 0.906, 11.032], [9.619, 6.216, 7.667], [8.195, 3.984, 6.625], [3.912, 6.443, 10.735], [8.882, 0.385, 5.053], [7.023, 5.058, 6.269], [8.082, 4.133, 10.94], [2.601, 3.229, 5.788], [3.285, 0.68, 12.565], [7.378, 1.906, 9.96], [2.325, 1.642, 5.889], [10.245, 9.319, 11.866], [7.65, 1.052, 5.899], [3.967, 9.338, 14.332], [9.894, 7.629, 8.404], [6.58, 8.301, 13.101], [5.708, 5.776, 6.856], [1.197, 8.036, 6.128], [0.276, 3.684, 12.669], [0.794, 8.129, 7.725], [0.125, 5.529, 6.574], [5.731, 8.06, 10.351], [8.999, 10.402, 8.153], [2.305, 1.253, 7.492], [2.2, 5.422, 12.393], [0.942, 1.291, 5.146], [7.701, 0.554, 7.451], [5.988, 5.991, 8.444], [3.509, 1.893, 8.399], [6.767, 10.228, 11.369], [8.106, 7.907, 11.023], [3.109, 6.745, 12.157], [0.524, 9.231, 5.275], [6.755, 8.608, 11.491], [3.022, 0.12, 14.082], [3.74, 4.87, 20.247], [8.339, 3.732, 8.222], [1.84, 3.893, 12.628], [3.242, 3.494, 8.408], [4.696, 9.592, 6.965], [5.389, 7.23, 6.195], [7.774, 2.646, 5.846], [4.857, 0.524, 6.264], [4.173, 8.086, 6.872], [9.964, 2.602, 9.94], [3.883, 7.493, 8.366], [3.593, 0.827, 5.28], [8.446, 3.124, 9.692], [4.1, 6.759, 13.486], [9.688, 7.94, 11.326], [1.544, 5.079, 7.234], [6.196, 0.616, 5.365], [9.007, 1.22, 11.931], [2.637, 3.006, 11.541], [10.269, 7.333, 9.941], [0.556, 6.672, 5.507], [9.422, 0.139, 9.669], [2.189, 8.024, 12.372], [10.387, 0.167, 5.633], [2.803, 8.039, 6.012], [2.924, 4.26, 7.003], [7.457, 1.165, 11.43], [10.269, 0.291, 7.243], [0.545, 7.687, 20.471], [8.48, 0.986, 22.079], [6.108, 4.532, 23.124], [4.501, 10.078, 17.74], [1.833, 6.278, 24.1], [5.176, 6.383, 21.537], [8.815, 9.178, 14.236], [1.846, 5.906, 19.96], [5.424, 6.127, 19.478], [6.797, 9.682, 18.207], [2.473, 3.383, 14.095], [8.478, 8.079, 22.176], [9.518, 1.03, 23.878], [7.643, 6.361, 20.472], [6.024, 2.495, 15.394], [6.106, 1.032, 23.131], [8.304, 2.779, 24.225], [3.162, 8.03, 24.062], [6.996, 6.284, 22.505], [7.54, 9.618, 20.317], [1.485, 10.392, 14.487], [1.833, 9.776, 24.104], [4.089, 8.052, 22.224], [6.996, 2.781, 22.506], [2.425, 5.604, 16.835], [8.302, 6.274, 24.221], [5.101, 2.686, 21.367], [8.779, 0.213, 18.005], [2.898, 0.763, 20.192], [6.607, 1.088, 18.955], [9.52, 4.53, 23.865], [4.192, 2.475, 18.147], [5.659, 2.794, 19.367], [3.158, 1.028, 24.051], [0.081, 2.772, 23.162], [5.665, 7.568, 15.396], [6.996, 9.782, 22.509], [8.458, 4.555, 22.167], [2.669, 6.24, 22.198], [8.302, 9.776, 24.231], [0.08, 6.277, 23.165], [0.08, 9.776, 23.174], [6.106, 8.032, 23.132], [0.793, 4.525, 24.938], [4.035, 4.488, 22.227], [3.952, 1.015, 22.136], [3.585, 8.281, 18.033], [8.966, 4.514, 20.109], [9.943, 6.89, 17.024], [6.857, 5.505, 12.57], [9.518, 8.03, 23.874], [9.071, 8.171, 20.195], [3.16, 4.532, 24.05], [3.141, 7.489, 15.978], [3.207, 7.967, 20.15], [2.546, 9.701, 22.202], [10.164, 10.097, 20.246], [7.129, 9.483, 16.208], [2.966, 0.966, 18.163], [5.027, 9.787, 21.674], [0.793, 1.03, 24.947], [8.672, 1.067, 19.853], [9.469, 5.317, 18.342], [1.864, 4.438, 18.37], [5.675, 8.027, 18.74], [1.832, 2.777, 24.098], [0.792, 8.024, 24.945], [8.683, 8.019, 18.262], [1.57, 9.474, 20.334], [0.136, 8.458, 16.009], [6.676, 2.183, 12.442], [2.787, 2.803, 22.295], [3.922, 4.274, 16.043], [0.579, 8.603, 13.64], [1.968, 9.575, 18.347], [4.903, 3.79, 13.364], [6.372, 4.547, 18.851], [8.269, 3.906, 14.249], [10.302, 0.01, 16.443], [1.467, 6.954, 18.086], [8.88, 1.233, 15.178], [5.326, 4.179, 10.567], [7.432, 8.294, 14.856], [8.351, 6.913, 15.538], [4.153, 3.054, 14.82], [0.31, 4.956, 20.675], [6.24, 4.0, 11.96], [7.848, 2.645, 15.392], [7.543, 2.86, 20.54], [3.639, 1.291, 15.14], [9.951, 6.89, 12.578], [9.2, 4.964, 12.621], [8.416, 3.232, 16.921], [0.562, 5.306, 16.131], [9.769, 2.702, 19.396], [3.982, 6.245, 18.094], [1.195, 1.533, 17.272], [0.124, 3.498, 17.589]]}, "structure_after_r2SCAN": {"cell_angstrom": [10.5, 10.5, 30.0], "elements": "O O Si O Si Si Si O O O O Si O O O O O O O Si O Si O Si O Si Si O O Si O Si O O O O O Si O O Si O Si Si O O Si O O O O Si Si O O O Si O Si O O O O O O O O Si O Si Si O O O O O Hf O O Hf Hf Hf O O Hf O O O O O Hf O O Hf Hf Hf Hf O O O O O Hf O Hf O O O Hf O O O O O O O Hf Hf Hf Hf Hf O Hf Hf O O O O O O Hf O O Hf O O O Hf O O Hf O O O O Yb O O O O Yb O O O Mo O Mo O Mo Mo O O O Yb O O O O O Yb", "tags": "10101110010010010110101010010010010000111011101000000100111001110110001011212111111121122221121212111121122121122222111111212111111121111221111111111111111111111111111111", "positions_angstrom": [[3.561, 1.356, 9.915], [4.858, 1.587, 7.521], [4.944, 6.926, 9.465], [4.294, 5.002, 6.6], [10.153, 0.934, 10.836], [2.707, 1.672, 11.253], [4.359, 8.09, 14.501], [9.667, 4.363, 6.004], [8.791, 8.791, 8.147], [1.236, 1.068, 11.131], [9.619, 6.216, 7.667], [8.195, 3.984, 6.625], [3.976, 6.404, 10.694], [8.882, 0.385, 5.053], [7.023, 5.058, 6.269], [8.256, 4.208, 10.917], [2.601, 3.229, 5.788], [3.446, 1.059, 12.564], [7.367, 2.02, 10.006], [2.325, 1.642, 5.889], [10.411, 9.61, 11.584], [7.65, 1.052, 5.899], [4.109, 9.64, 14.085], [9.894, 7.629, 8.404], [6.458, 8.42, 12.985], [5.708, 5.776, 6.856], [1.197, 8.036, 6.128], [0.372, 3.907, 12.824], [0.794, 8.129, 7.725], [0.125, 5.529, 6.574], [5.746, 8.101, 10.269], [8.999, 10.402, 8.153], [2.305, 1.253, 7.492], [2.297, 5.614, 12.571], [0.942, 1.291, 5.146], [7.701, 0.554, 7.451], [5.988, 5.991, 8.444], [3.509, 1.893, 8.399], [6.593, 10.391, 11.328], [8.134, 8.271, 11.002], [3.222, 6.854, 12.084], [0.524, 9.231, 5.275], [6.681, 8.778, 11.399], [3.16, 0.442, 14.023], [4.033, 5.05, 19.673], [8.339, 3.732, 8.222], [1.948, 4.066, 12.75], [3.242, 3.494, 8.408], [4.696, 9.592, 6.965], [5.389, 7.23, 6.195], [7.774, 2.646, 5.846], [4.857, 0.524, 6.264], [4.173, 8.086, 6.872], [9.997, 2.46, 9.992], [3.883, 7.493, 8.366], [3.593, 0.827, 5.28], [8.557, 3.112, 9.693], [4.288, 6.989, 13.331], [9.708, 8.206, 11.233], [1.544, 5.079, 7.234], [6.196, 0.616, 5.365], [8.966, 1.162, 11.958], [2.646, 3.259, 11.534], [10.223, 7.354, 9.952], [0.556, 6.672, 5.507], [9.367, 0.124, 9.663], [2.331, 8.171, 12.17], [10.387, 0.167, 5.633], [2.803, 8.039, 6.012], [2.924, 4.26, 7.003], [7.432, 1.248, 11.447], [10.269, 0.291, 7.243], [0.844, 8.214, 20.048], [8.608, 1.397, 21.507], [6.242, 4.874, 22.542], [4.804, 10.427, 17.271], [1.967, 6.62, 23.519], [5.263, 6.724, 21.016], [8.786, 9.329, 13.771], [2.007, 6.287, 19.458], [5.652, 6.438, 18.966], [6.829, 10.127, 17.796], [2.656, 3.514, 14.17], [8.634, 8.349, 21.564], [9.652, 1.372, 23.297], [7.564, 6.512, 19.912], [6.164, 2.518, 15.284], [6.24, 1.373, 22.549], [8.438, 3.121, 23.644], [3.297, 8.372, 23.48], [7.13, 6.626, 21.924], [7.706, 10.056, 19.854], [1.612, 10.654, 14.356], [1.967, 10.117, 23.522], [4.24, 8.404, 21.652], [7.131, 3.123, 21.924], [2.544, 5.955, 16.408], [8.436, 6.616, 23.639], [5.238, 3.021, 20.879], [8.833, 0.561, 17.591], [3.224, 1.181, 19.528], [6.638, 1.529, 18.506], [9.654, 4.872, 23.284], [4.371, 2.876, 17.264], [5.605, 3.215, 18.813], [3.293, 1.37, 23.47], [0.216, 3.114, 22.581], [5.672, 7.951, 15.402], [7.131, 10.124, 21.927], [8.606, 4.874, 21.613], [2.79, 6.547, 21.587], [8.436, 10.118, 23.65], [0.215, 6.619, 22.583], [0.214, 10.118, 22.592], [6.24, 8.374, 22.551], [0.927, 4.867, 24.357], [4.208, 4.806, 21.677], [4.123, 1.369, 21.593], [3.881, 8.638, 17.538], [9.008, 4.906, 19.539], [10.064, 7.121, 16.597], [6.958, 5.731, 12.381], [9.652, 8.372, 23.293], [9.453, 8.825, 19.723], [3.295, 4.874, 23.469], [3.136, 7.849, 15.623], [3.401, 8.445, 19.628], [2.708, 10.127, 21.637], [10.413, 10.596, 19.669], [7.326, 9.812, 15.883], [3.17, 1.306, 17.431], [5.177, 10.128, 21.137], [0.927, 1.372, 24.366], [8.737, 1.538, 19.336], [9.446, 5.51, 17.708], [2.036, 4.761, 17.918], [5.877, 8.361, 18.314], [1.966, 3.119, 23.517], [0.926, 8.366, 24.364], [9.066, 8.288, 17.914], [1.863, 9.947, 19.742], [0.192, 8.717, 15.554], [6.787, 2.294, 12.53], [2.911, 3.134, 21.738], [4.254, 4.885, 15.73], [0.794, 8.862, 13.417], [2.227, 9.931, 17.73], [5.074, 3.918, 13.413], [6.412, 4.833, 18.14], [8.269, 4.044, 13.925], [10.49, 0.246, 16.149], [1.454, 7.222, 17.666], [9.103, 1.333, 14.76], [5.42, 4.178, 10.619], [7.498, 8.53, 14.603], [8.394, 7.113, 15.241], [4.39, 3.335, 14.943], [0.346, 5.507, 20.026], [6.437, 4.126, 11.946], [7.995, 2.68, 15.01], [7.567, 3.302, 19.942], [3.696, 1.471, 15.229], [10.016, 7.233, 12.52], [9.364, 5.231, 12.499], [8.632, 3.278, 16.495], [0.733, 5.59, 15.666], [9.907, 3.097, 18.963], [4.029, 6.647, 17.752], [1.303, 1.859, 16.878], [0.296, 3.821, 17.143]]}, "run_times": ["melt and quench of 2 cells with the learned potential PET-MAD, 64 runs (170 atoms): 2,215 to 4,688 s each on 4 vCPUs (AMD EPYC, Intel Xeon).", "r²SCAN relaxation in VASP, 128 runs (170 atoms): 1,305 to 7,396 s each on 16 vCPUs (AMD EPYC, Intel Xeon).", "HSE06 single point in VASP, 4 runs (170 atoms): 1,923 to 3,424 s each on 16 vCPUs (AMD EPYC, Intel Xeon)."]}